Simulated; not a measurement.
{"formula": "V5Ru4Ir", "space_group": "P4/mmm", "property": "magnetocrystalline anisotropy and orbital moments", "method": {"name": "r²SCAN with spin–orbit coupling, in the projected form, by second variation, summed by tetrahedra", "program": "dft", "known_error": "On 20 ferromagnetic metals in our tests, given their measured structures and orders, it had the measured easy direction for 16 and the anisotropy constant within a factor of two for 10, but another order can reverse its sign. r²SCAN has no unique form for spins that can tilt. On 60 random magnets with small cells, in the DFT code but with smearing, older PAW data and coarser k-meshes, the spin–orbit part in its multicollinear form, which we trust less, differed from the projected form's by a median of 21%, and had the other sign for 6. In the projected form, second variation came within 10% of self-consistent runs for 56 of the 58 of those that had both."}, "notes": ["With so heavy an element, second variation can be a third off a self-consistent result.", "The anisotropy is for 0 K, and includes the dipolar energy. We haven't tested the orbital moments against measurements.", "An element's sites are numbered as they come in the structure.", "The remaining notes are on the crystal's structure and ground state.", "r²SCAN can give a metal moments that are too large, or that the real one lacks, and can choose the wrong order."], "caution": "The crystal's structure or ground state is in some doubt; see the notes after the results.", "structure": {"cell": {"a": 2.898, "c": 16.156}, "sites": [["V", "1a", 0, 0, 0], ["V", "2g", 0, 0, 0.195], ["V", "2g", 0, 0, 0.3931], ["Ru", "2h", 0.5, 0.5, 0.0978], ["Ru", "2h", 0.5, 0.5, 0.2864], ["Ir", "1d", 0.5, 0.5, 0.5]], "relaxed_in": "r²SCAN", "starting_structure": "a calculated one from the Alexandria database"}, "values": {"anisotropy_constant_MJ_per_m3": 0.44, "anisotropy_energy_meV_per_magnetic_atom": 0.13, "easy_axis": "c", "direction_is_clear_of_the_k_point_error": true, "spin_magnetisation_T": 0.16, "orbital_moments_μB": {"spins along c": {"V1": 0.007, "V2": 0.007, "V3": 0.028, "Ru1": 0.004, "Ru2": 0.004, "Ir": 0.025}, "spins along a": {"V1": -0.004, "V2": 0.004, "V3": 0.002, "Ru1": 0.003, "Ru2": 0.003, "Ir": 0.052}}}, "ground_state": {"method": "r²SCAN", "program": "dft", "energy_above_hull_meV_per_atom": 82, "magnetic_order": "ferrimagnetic", "kind_of_order_is_decided_in_this_method": false}, "notes_on_the_results": {"notes": ["Spin–orbit coupling is added to the collinear state by second variation. In r²SCAN the spin moments within atomic spheres are V1 0.86, V2 −0.39, V3 1.03, Ru1 −0.06, Ru2 −0.12, Ir −0.10 μB. The magnetic atoms are taken to be those of V1 and V3.", "The easy axis is c. Spins at right angles to it, along a, cost 0.126 meV per magnetic atom more, so K = 0.44 MJ/m³, to within about 0.04 from the k-points and how they are summed.", "In meV per magnetic atom, the energy along a less that along c is made of +0.153 from spin–orbit coupling in second variation with smearing, −0.012 from removing the smearing and −0.015 from the dipolar fields between the atoms (without a sample's shape). Half the change in each element's spin–orbit energy is V −0.046, Ru +0.053, Ir +0.139. That splits what two elements cause together equally between them, and would add up to the first part if second order were exact.", "Orbital moments are means over a site's atoms, projected on orthogonalised (Löwdin) atomic orbitals, in second variation, and positive where parallel to the atom's spin.", "The anisotropy field 2|K|/M would be 7.0 T and the hardness 4.65, but no field, magnetic hardness or energy product is given as a value where μ₀M is under 0.2 T.", "The dipolar part is summed over the spin density of the run without spin–orbit coupling. It leaves out each atom's field on itself, taking an atom to be all the points that lie nearest to it. With touching spheres as the atoms, it would be −0.016 meV per magnetic atom, in place of −0.015.", "In its projected form, r²SCAN sees the spin density only along the direction that is being tested, so a tilt of the spins away from that direction has no exchange field.", "The finest k-mesh has 13,689 points. The directions' energies are summed on it by tetrahedra, which have no smearing but converge more slowly with the k-mesh. The density, the spin and orbital moments and the elements' shares have a Gaussian smearing of 0.1 eV. The PAW data and the cutoff, of 627 eV, are the defaults of the DFT code.", "The remaining notes are on the crystal's structure and ground state.", "The magnetic order is undecided, since the lowest states are too close to rank with confidence."]}, "run_times": {"this_property": ["r²SCAN single point (10 atoms, 507 k-points, spin-polarised): 42 s on 4 vCPUs (Intel Xeon).", "NumPy and SciPy, dipolar sum over the spin density: 6 s on 4 vCPUs (Intel Xeon).", "r²SCAN single point with force-theorem magnetic anisotropy, continued from the converged state, 2 runs (10 atoms, 507 k-points, spin-polarised): 8.4 min (4,056-point k-mesh for the non-self-consistent bands) and 16 min (13,689-point k-mesh for the non-self-consistent bands) on 4 vCPUs (Intel Xeon).", "Together these used 1.7 vCPU-hours."]}}